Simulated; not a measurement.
{"formula": "TaVO4", "space_group": "Cmmm", "property": "altermagnetism and spin splitting", "method": {"name": "r²SCAN+U (U = 1 eV on V)", "program": "dft", "known_error": "Its classing of a given order agreed with a second analysis for all 137 antiferromagnets in our tests, so it is as sure as the calculated order and structure."}, "notes": ["The values leave out spin–orbit coupling.", "The remaining notes are on the crystal's structure and ground state.", "In our tests on oxides, the gap in r²SCAN with a U missed measured ones by 0.5 eV on average, and was about as often too wide as too narrow.", "r²SCAN+U can choose the wrong magnetic order, or give one to a crystal that really has none.", "With a U, an order of the d orbitals can distort a crystal far more than it really does."], "caution": "The crystal's structure or ground state is in some doubt; see the notes after the results.", "structure": {"cell": {"a": 6.534, "b": 6.668, "c": 3.062}, "sites": [["Ta", "2a", 0, 0, 0], ["V", "2c", 0.5, 0, 0.5], ["O", "4g", 0.3003, 0, 0], ["O", "4j", 0, 0.193, 0.5]], "relaxed_in": "r²SCAN+U (U = 1 eV on V)", "starting_structure": "a calculated one from the Materials Project"}, "values": {"is_altermagnet": false, "largest_spin_moment_within_a_sphere_μB": 1.54}, "ground_state": {"method": "r²SCAN+U", "program": "dft", "energy_above_hull_meV_per_atom": 39, "magnetic_order": "antiferromagnetic"}, "notes_on_the_results": {"notes": ["In the calculated order, spins are parallel out to 3.06 Å, and opposed in all of the V–V pairs at 4.66 Å and in none at 4.68 Å. The real crystal's pattern can be another.", "It isn't an altermagnet, since a translation takes one spin's atoms to the other's, which makes the two spins' bands the same at every k-point. None of the orders that were searched is one.", "The remaining notes are on the crystal's structure and ground state.", "The crystal's relaxation began in space group C2/m with 24 atoms in the primitive cell, and ended within 0.03 Å of the higher symmetry of space group Cmmm.", "The crystal lies 39 meV per atom above another structure of this formula, one from the Materials Project in space group I4_1md."]}}